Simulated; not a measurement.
{"formula": "KNaTeF6", "space_group": "P312", "property": "spin–orbit splittings at the band edges", "method": {"name": "r²SCAN with spin–orbit coupling", "program": "dft", "known_error": "In our tests on 11 semiconductors with no atom heavier than tellurium, r²SCAN's split-off energies were typically 5% under the measured ones (in Carrier and Wei, arXiv:cond-mat/0403409), while its gaps are usually too narrow, and its spin splittings have had only one test against measurement (Sakano et al., arXiv:1205.3005)."}, "notes": ["The bands, and so the gap, were made self-consistent with spin–orbit coupling, with no atom moved.", "Coordinates of k are in the reciprocal axes of the conventional cell.", "The remaining notes are on the crystal's structure and ground state.", "The gap of a halide in r²SCAN is typically 25 to 35% too narrow, by our tests.", "With spin–orbit coupling a gap in r²SCAN is usually too narrow, so it needn't be nearer the real one than the gap without."], "structure": {"cell": {"a": 5.898, "c": 5.419}, "sites": [["K", "1a", 0, 0, 0], ["Na", "1d", "1/3", "2/3", 0.5], ["Te", "1f", "2/3", "1/3", 0.5], ["F", "6l", 0.381, 0.0277, 0.7097]], "relaxed_in": "r²SCAN", "starting_structure": "a calculated one from the Alexandria database"}, "values": {"r²SCAN_gap_without_the_coupling_eV": 4.34, "r²SCAN_gap_with_the_coupling_eV": 4.21, "valence_top_at": "near k = (0.33, 0.32, 0.08)", "conduction_bottom_at": "A", "valence_spin_splitting_meV": 0, "conduction_spin_splitting_meV": 0, "conduction_spin_splitting_coefficient_α_eV_Å": "under 0.05"}, "ground_state": {"method": "r²SCAN", "program": "dft", "energy_above_hull_meV_per_atom": 97, "magnetic_order": "none"}, "notes_on_the_results": {"notes": ["Without the coupling, the conduction edge at A has three levels within 1.28 eV. With it, the second pair of levels there lies 1.20 eV higher than the first, and the third 1.69 eV higher. The closest fit to one threefold level has a split-off energy of 826 meV. That doesn't count as a value, since levels so far apart may be unrelated, and fit by chance.", "Without the coupling, the valence edge isn't a threefold level that lies clear of the other bands, so it gets no split-off energy.", "Spins at the valence edge: the band's two branches lie within 1 meV of each other. The edge is a valley away from the k-points at which time reversal makes them meet, so it has no linear coefficient.", "Spins at the conduction edge: the band's two branches lie within 1 meV of each other. Near A they have no splitting that is linear in k, or one with a coefficient under 0.05 eV Å. The fit gives about 0.028, which is too small to be resolved here."]}, "run_times": {"this_property": ["r²SCAN+SOC single point with band energies (9 atoms, 80 k-points, with a search for the band edges over many further k-points): 13 s on 16 vCPUs (Intel Xeon)."]}}